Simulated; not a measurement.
{"formula": "La2MnCrO6", "space_group": "P2_1/c", "property": "altermagnetism and spin splitting", "method": {"name": "r²SCAN+U (U = 1.7 eV on Mn and 1 eV on Cr)", "program": "dft", "known_error": "Its classing of a given order agreed with a second analysis for all 137 antiferromagnets in our tests, and r²SCAN overstated the largest splitting by 40% in the one metal that we set against photoemission (Yang et al., arXiv:2405.12575)."}, "notes": ["In the calculated order, spins are opposed in all of the Cr–Mn pairs at 3.81 Å and in none at 3.97 Å. The real crystal's pattern can be another.", "The remaining notes are on the crystal's structure and ground state.", "In our tests on oxides, the gap in r²SCAN with a U missed measured ones by 0.5 eV on average, and was about as often too wide as too narrow.", "r²SCAN+U can choose the wrong magnetic order, or give one to a crystal that really has none."], "structure": {"cell": {"a": 5.607, "b": 5.631, "c": 9.403, "beta": 125.93}, "sites": [["La", "4e", 0.258, 0.0329, 0.7506], ["Mn", "2a", 0, 0, 0], ["Cr", "2d", 0.5, 0, 0.5], ["O", "4e", 0.172, 0.014, 0.2436], ["O", "4e", 0.2611, 0.7111, 0.0392], ["O", "4e", 0.3271, 0.2201, 0.0384]], "relaxed_in": "r²SCAN+U (U = 1.7 eV on Mn and 1 eV on Cr)", "starting_structure": "a calculated one from the Materials Project"}, "values": {"is_altermagnet": true, "largest_spin_moment_within_a_sphere_μB": 3.26, "wave_type": "d", "mean_splitting_in_the_top_1_eV_of_filled_states_eV": 0.022, "mean_splitting_in_the_bottom_1_eV_of_empty_states_eV": 0.011, "largest_splitting_in_those_filled_states_eV": 0.133, "is_clearly_below_other_sorts_of_order": true, "best_other_order_less_best_altermagnet_meV_per_magnetic_atom": 2.9}, "ground_state": {"method": "r²SCAN+U", "program": "dft", "energy_above_hull_meV_per_atom": 26, "magnetic_order": "antiferromagnetic"}, "notes_on_the_results": {"notes": ["It is an altermagnet, of d-wave type. No translation or inversion takes one spin's atoms to the other's, but a twofold screw rotation does. So the two spins' bands are split, with a sign that changes across two surfaces through Γ. Of the orders that were searched, the best that isn't an altermagnet lies 3.1 meV per Mn or Cr atom higher. That compares the best order of each sort on the structure and k-points of the search's rougher runs, and so leaves out what each gains by relaxing. An order that alternates from cell to cell is no altermagnet. For each of the 7 distinct ways to double the cell, the one that is most like this order was also run, with no atom moved from this order's own relaxed structure. The lowest of those, which alternates across the (1 1 −1) planes, lies 2.9 meV per Mn or Cr atom higher. The energy that is given for the best other order counts the lowest of the doubled cells too.", "The splittings leave out spin–orbit coupling, and are between each band and the same band of the other spin at its k-point. A mean splitting is over a mesh of 1,009 k-points that is skewed to keep off the planes where symmetry allows no splitting. The largest splitting found in the top 1 eV of the filled states is 0.13 eV, between −1.04 and −0.91 eV from the valence top, at a point near k = (0.13, 0.32, −0.29). Bands are paired in order of energy, which understates a splitting where they cross. Here k is in the reciprocal axes of the conventional cell.", "The remaining notes are on the crystal's structure and ground state.", "Another structure of this formula, one from the Materials Project in space group P-1, lies 6 meV per atom below the crystal."]}, "run_times": {"this_property": ["r²SCAN+U single point with band energies (20 atoms, 160 k-points, bands at 504 k-points, spin-polarised): 1.9 min on 16 vCPUs (AMD EPYC).", "r²SCAN+U single point, 8 runs (spin-polarised): from 21 s (20 atoms, 96 k-points) to 50 s (40 atoms, 48 k-points) on 16 vCPUs (AMD EPYC), summing to 4.7 min.", "Together these used 1.8 vCPU-hours."]}}